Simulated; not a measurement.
{"property": "capture of carriers at a defect's level", "host": "4H-SiC", "formula": "SiC", "space_group": "P6_3mc", "defect": "Ga on a site of Si next to Sc on a site of Si", "symbol": "Ga_Si–Sc_Si", "level": "(-1/-2)", "lies_on": "the hexagonal site of Si and the quasi-cubic site of Si", "series": ["Capture at the levels of Ga_Si–Sc_Si in 4H-SiC", "Capture at the (-1/-2) level of Ga_Si in 4H-SiC, alone and with a neighbouring defect", "Capture at the (-1/-2) level of Sc_Si in 4H-SiC, alone and with a neighbouring defect"], "method": "Every value is calculated by DFT, and not measured, in our plane-wave PAW DFT code. Each is under its method's name: the screened hybrid HSE06; DD-r²SCAN, which is r²SCAN with a share of 1/ε∞ = 0.151 of unscreened exact exchange; the middle-range hybrid HISS; or plain r²SCAN, whose gap is too narrow. The cell has 160 sites, on r²SCAN's lattice, with a shifted 2×2×2 k-mesh and smooth cutoffs centred on 390 eV (HSE06, DD-r²SCAN, HISS and r²SCAN). Each charge's start came from a search of many sites, shapes and spins in r²SCAN and HSE06, on an earlier build. HSE06 relaxed those starts. To find two states that a downhill path joins, one charge's structure is then given the other charge and relaxed. Each method relaxed both states at those spins, and followed each along the line through the minima, with closed shells kept unpolarised. Lower electronic states were searched for at both minima's structures, and not at the other points. The points take a looser SCF tolerance than the default, which moved a test's energy by under 0.2 meV. Where the carrier leaves its orbital on the defect, the difference of the two curves is extended as a straight line. Levels have Kumagai and Oba's correction (Phys. Rev. B 89, 195205), and count from that method's own band edges. The ions beyond the cell are added, as a second vibration that a point charge displaces, to the relaxation energies, Huang–Rhys factors, light, barriers and cross-sections. Cross-sections follow Alkauskas, Yan and Van de Walle (Phys. Rev. B 90, 075202), on each method's anharmonic curves. All take HSE06's electron–phonon coupling with the bands within 26 meV of the edge, uncorrected for the cell's charge, and a point charge's Sommerfeld factor at HSE06's harmonic mean mass. That analysis is by our own code. There is no spin–orbit coupling, dispersion term, vibrational entropy or narrowing of the gap by vibrations.", "lab_check": {"result": "This kind missed most of the marks that were set before it was compared with measurements. Only its levels passed. The figures are HSE06's, mostly for Si, Ge and GaN, and no gate oxide or silicon nitride was checked.", "levels": "Passed in HSE06 and DD-r²SCAN, and missed in the other two. 55 of 57 were found, and missed by 0.13 eV on average (10% of the gap), and by up to 0.67. DD-r²SCAN's missed by 0.13, HISS's by 0.18 and r²SCAN's by 0.28. Differences within a host missed by 0.14 eV, which is 90% of their mean size, though those over 0.2 eV had the right sign in 93% of pairs. The only three in oxides (Ga₂O₃ and ZnO) were all about 0.4 eV too shallow (34 to 71% of their depth). HSE06's gaps of GaN and AlN are 8% too narrow, and the other hybrids' 5 to 16% too wide. Oxides' gaps may be further off.", "relaxation_energies": "Missed. 20 were too large by 0.17 eV on average (53% of the measured mean), as an offset and not a factor, and the other hybrids' were larger still. In GaN about 0.07 eV of that comes from how the measured ones are defined. Changes within a host were good to 28%, and those over 0.1 eV had the right sign in 96% of pairs. Ten phonon energies were 37% too low, largely as they leave out the ions beyond the cell.", "light": "Missed. All 16 energies were too low, by 0.45 eV on average (17%; DD-r²SCAN's missed by 12% and HISS's by 11%) and by up to 1.3 in ZnO, though changes over 0.2 eV within a host all had the right sign. Ten widths in GaN were within 11% on average, but their order was unreliable.", "cross_sections": "Missed badly. 30 of 44 got a value. The 16 that release under three times their relaxation energy were off by a median factor of 10, and by up to 10⁵. The other 14 were off by a median factor of about 6,000, and by up to 10¹⁰ or more, nearly all too low, as were all 7 at attractive centres.", "barriers": "Missed. The cross-sections' own had a value for only 11, which missed by 0.02 eV on average, or as much as their size. Of the 16 classical barriers on the curves, 8 were under 0.1 eV, and the rest were 0.12 to 2.3 eV. So a high barrier or a small cross-section here doesn't show that the real capture is slow."}, "known_error": "A random sample, of 69 levels of 25 defects, was repeated in HSE06 in a cell about twice as large, at one k-point. In gaps over 2 eV the levels moved by 0.3% of the gap on average, the relaxation energies by 1.5% of their mean and the barriers by 5% of theirs. In narrower gaps those were 1.3%, 7% and 27%, the last mostly in a few cases. Cross-sections typically moved under twofold, but at worst by over 10⁵ (in Ge). By the later, fuller set of those repeats, about one in nine distances between the minima, and one in seven Huang–Rhys factors, moved by 10% or more. Searching 26 crossings in all coordinates changed their barriers by about 20% of their mean, and lowered 5 by over 0.1 eV. In a small cell, VASP's HSE06 repeated 172 sums of the two relaxation energies to 0.3% of their mean in the wider gaps, and to 0.5% in the narrower. In one more it ended in another electronic state, and was 55% higher. A barrier that rests on an extended curve is rough. Searching 61 defects again, with three times the random moves, found a lower state at 7 of their 183 stable charges (4%).", "definitions": "Q is the mass-weighted distance along the straight line from the higher charge's minimum (x = 0) to the lower's (x = 1). A charge's relaxation energy is its energy at the other's structure above its own minimum. Its phonon energy is from the cell's curvature along Q about that minimum, and its Huang–Rhys factor counts the phonons in its relaxation. A barrier on the curves is the least classical energy at which the two states meet, with the carrier at its band's edge. Tunnelling or a crossing off the line can make a real activation energy far lower, and a repulsive centre's field adds to it. Marcus's is (released − λ)²/4λ, for the mean relaxation energy λ, where the two are within twofold. A capture is inverted if it releases more than the final charge's relaxation energy. Light's energies are vertical ones, between the level and that band's edge. They're given where they lie in the gap and both charges keep the carrier on the defect, and don't show that it glows. A width is at half height, for a Gaussian. It takes one vibration along the line for all those in the cell, and so is narrower than they would give wherever soft and stiff ones both take part. A cross-section is for direct capture by many phonons alone, into one final structure, and is the coefficient over √(3kT/m), with the density-of-states mass. It leaves out capture through excited or hydrogen-like states, other vibrations, Auger capture and light, so a real one can be far larger. The carrier is taken to be in its band, though many oxides trap holes by themselves. A host's atom between the sites, with an empty site beside it, has sometimes just swung aside by about 1 Å, with its bonds whole. A small v is a vacancy.", "notes_with_values_in_HSE06_unless_they_name_another_method": ["Some of these results are doubtful; see the notes after them."], "band_gap_eV": {"HSE06": 3.14, "DD-r²SCAN": 3.5, "HISS": 3.68, "r²SCAN": 2.61}, "level_above_valence_band_eV": {"HSE06": 1.25, "DD-r²SCAN": 1.43, "HISS": 1.53, "r²SCAN": 0.98}, "distance_between_the_minima_u½Å": {"HSE06": 1.27, "DD-r²SCAN": 1.27, "HISS": 1.28, "r²SCAN": 1.18}, "longest_move_of_an_atom_Å": {"HSE06": 0.16, "DD-r²SCAN": 0.15, "HISS": 0.15, "r²SCAN": 0.15}, "part_of_each_relaxation_energy_from_ions_beyond_the_cell_eV": 0.09, "states": [{"charge": -1, "net_spin_μB": 1, "structure_in_HSE06": "One Sc lies on a 4-fold site of Si, with 4 C at 2.10 to 2.17 Å. One Ga lies on a 4-fold site of Si, with 4 C at 1.98 to 2.00 Å. Those two atoms are 2.98 Å apart.", "relaxation_energy_eV": {"HSE06": 0.39, "DD-r²SCAN": 0.42, "HISS": 0.49, "r²SCAN": 0.31}, "phonon_energy_meV": {"HSE06": 41, "DD-r²SCAN": 43, "HISS": 46, "r²SCAN": 39}, "Huang_Rhys_factor": {"HSE06": 8.1, "DD-r²SCAN": 8.4, "HISS": 9.4, "r²SCAN": 6.4}}, {"charge": -2, "net_spin_μB": 0, "structure_in_HSE06": "One Sc lies on a 4-fold site of Si, with 4 C at 2.06 to 2.16 Å. One Ga lies on a 4-fold site of Si, with 4 C at 1.97 to 2.02 Å. Those two atoms are 3.03 Å apart.", "relaxation_energy_eV": {"HSE06": 0.45, "DD-r²SCAN": 0.47, "HISS": 0.52, "r²SCAN": 0.38}, "phonon_energy_meV": {"HSE06": 43, "DD-r²SCAN": 44, "HISS": 47, "r²SCAN": 42}, "Huang_Rhys_factor": {"HSE06": 9.0, "DD-r²SCAN": 9.2, "HISS": 9.8, "r²SCAN": 7.7}}], "electron_capture": {"reaction": "Ga_Si–Sc_Si(-1) + e⁻ → Ga_Si–Sc_Si(-2)", "centre": "repulsive", "energy_released_eV": {"HSE06": 1.89, "DD-r²SCAN": 2.07, "HISS": 2.15, "r²SCAN": 1.63}, "Marcus's_barrier_eV": {"HSE06": 1.29, "DD-r²SCAN": 1.52, "HISS": 1.37, "r²SCAN": 1.2}, "emitted_light_eV": {"HSE06": 1.44, "DD-r²SCAN": 1.61, "HISS": 1.64, "r²SCAN": 1.25}, "its_width_at_0_K_eV": {"HSE06": 0.38, "DD-r²SCAN": 0.39, "HISS": 0.41, "r²SCAN": 0.36}, "absorbed_light_that_frees_the_carrier_eV": {"HSE06": 2.28, "DD-r²SCAN": 2.49, "HISS": 2.64, "r²SCAN": 1.94}, "doubts_on_the_cross_section": "In HSE06 the capture releases over three times its relaxation energy, where one vibration gives far too little, and other routes usually take over.", "direct_multiphonon_cross_section_at_300_K_cm²": {"HSE06": "under 1e-24", "DD-r²SCAN": "under 1e-24", "HISS": "under 1e-24", "r²SCAN": 6.6e-24}, "in_HSE06": {"coupling_eV_per_u½Å": 0.013, "coupling_taken_at": "Ga_Si–Sc_Si(-2)", "Sommerfeld_factor_at_300_K": 0.014}}, "hole_capture": {"reaction": "Ga_Si–Sc_Si(-2) + h⁺ → Ga_Si–Sc_Si(-1)", "centre": "attractive", "energy_released_eV": {"HSE06": 1.25, "DD-r²SCAN": 1.43, "HISS": 1.53, "r²SCAN": 0.98}, "barrier_rests_on_an_extended_curve_in": "HSE06, DD-r²SCAN, HISS and r²SCAN", "barrier_on_the_curves_eV": {"HSE06": "0.6 to 0.9, by where the extension begins", "DD-r²SCAN": "0.7 to 1.3, by where the extension begins"}, "Marcus's_barrier_eV": {"HSE06": 0.41, "DD-r²SCAN": 0.55, "HISS": 0.53, "r²SCAN": 0.29}, "emitted_light_eV": {"HSE06": 0.86, "DD-r²SCAN": 1.01, "HISS": 1.04, "r²SCAN": 0.67}, "its_width_at_0_K_eV": {"HSE06": 0.34, "DD-r²SCAN": 0.35, "HISS": 0.39, "r²SCAN": 0.3}, "absorbed_light_that_frees_the_carrier_eV": {"HSE06": 1.7, "DD-r²SCAN": 1.89, "HISS": 2.04, "r²SCAN": 1.36}, "doubts_on_the_cross_section": "An attractive centre often captures much faster through its hydrogen-like states.", "direct_multiphonon_cross_section_at_300_K_cm²": {"HISS": 1.4e-17, "r²SCAN": 1.1e-15}, "in_HSE06": {"coupling_eV_per_u½Å": 0.06, "coupling_taken_at": "Ga_Si–Sc_Si(-1)", "Sommerfeld_factor_at_300_K": 27.0}}, "agreement_between_methods": {"the_level_lies": {"in the gap's lower half": "HSE06, DD-r²SCAN, HISS and r²SCAN"}, "the_lower_barrier_on_the_curves_is": {"the hole's": "HISS and r²SCAN"}, "the_electron's_capture_is": {"inverted": "HSE06, DD-r²SCAN, HISS and r²SCAN"}, "the_hole's_capture_is": {"inverted": "HSE06, DD-r²SCAN, HISS and r²SCAN"}, "range_of_λ_among_the_hybrids_as_percent_of_its_mean": 18}, "atoms_in_HSE06": {"orbital_that_takes_the_carrier": "By Löwdin's projections at x = 0.5 and one k-point, which can make like atoms differ, it has 47% on C4 (mostly p), 12% on Sc1 (mostly d) and 5% on C8 (mostly p), and 5% on the half of the atoms that is furthest from the defect.", "bonds_and_near_distances_that_change_most_Å_from_-1_to_-2": ["C3–Sc1 2.966 → 3.040", "C4–Sc1 2.124 → 2.059", "C4–Si2 1.827 → 1.784", "C4–Si1 1.827 → 1.785", "C4–Ga1 2.000 → 1.968", "C3–Ga1 1.996 → 2.022"], "columns": "atom | place at x = 0, in Å from the defect's middle | move to x = 1, in Å | moments at x = 0 and 1, in μB | Bader charges likewise", "nearest_atoms": ["Sc1 | 0.76 -0.43 1.21 | 0.07 -0.04 0.07 | 0.13 0.00 | 1.79 1.79", "Ga1 | -0.76 0.43 -1.21 | 0.00 0.00 0.07 | 0.03 0.00 | 1.30 1.31", "C1 | -0.73 2.31 -1.82 | 0.00 -0.01 0.00 | 0.02 0.00 | -2.63 -2.67", "C2 | -2.38 -0.53 -1.81 | 0.00 0.01 0.00 | 0.02 0.00 | -2.63 -2.67", "C3 | 0.91 -0.53 -1.75 | 0.00 0.00 -0.01 | 0.02 0.00 | -2.61 -2.65", "C4 | -1.05 0.60 0.76 | 0.12 -0.08 0.05 | 0.45 0.00 | -2.13 -2.51", "C5 | 0.81 -2.46 0.68 | -0.01 -0.03 -0.02 | 0.01 0.00 | -2.75 -2.79", "C6 | 2.54 0.53 0.68 | 0.02 0.02 -0.02 | 0.01 0.00 | -2.75 -2.79", "C7 | 0.80 -0.46 3.38 | 0.01 -0.01 0.06 | 0.00 0.00 | -2.76 -2.78", "Si1 | -0.75 2.28 1.42 | -0.01 -0.07 -0.03 | 0.04 0.00 | 2.87 2.88", "Si2 | -2.36 -0.49 1.42 | 0.06 0.04 -0.03 | 0.04 0.00 | 2.87 2.88", "C8 | -2.29 3.11 0.75 | 0.01 0.00 0.00 | 0.05 0.00 | -2.82 -2.87"]}, "curves_in_HSE06": {"columns": "x | Q in u½Å | the cell's energy in eV above its own minimum, of Ga_Si–Sc_Si(-1) | of Ga_Si–Sc_Si(-2). Brackets mark a point that the curve leaves out, as one charge's electrons are changing their state there or before it, and a dash one that wasn't obtained.", "points": ["-2.77 | -3.51 | 2.587 | 4.619", "-2.02 | -2.56 | 1.396 | 3.085", "-1.33 | -1.69 | 0.603 | 1.882", "-0.66 | -0.84 | 0.147 | 0.972", "0.00 | 0.00 | 0.000 | 0.357", "0.25 | 0.32 | 0.020 | 0.201", "0.50 | 0.63 | 0.079 | 0.090", "0.75 | 0.95 | 0.175 | 0.022", "1.00 | 1.27 | 0.303 | 0.000", "1.62 | 2.06 | 0.730 | 0.141", "2.29 | 2.90 | (1.251) | 0.600", "2.97 | 3.76 | – | 1.399", "3.69 | 4.67 | – | 2.600"]}, "host_crystal": {"primitive_cell_Å": ["3.0779 0.0000 0.0000", "-1.5390 2.6655 0.0000", "0.0000 0.0000 10.0772"], "supercell_matrix": [[0, 4, 0], [2, -1, -1], [-5, -2, 0]], "nearest_image_Å": 12.3, "means_over_directions_in_r²SCAN": {"optical_permittivity": 6.64, "static_permittivity": 10.0, "mean_longitudinal_optical_phonon_meV": 121}, "masses_of_one_band_and_valley_in_HSE06": {"electron": {"density_of_states": 0.35, "harmonic_mean": 0.34}, "hole": {"density_of_states": 1.6, "harmonic_mean": 0.68}}}, "notes_on_the_results": {"notes_with_values_in_HSE06_unless_they_name_another_method": ["This Ga_Si–Sc_Si(-2) lies 0.05 eV above the lowest that was found at that charge. The level between the two charges' lowest states is at 1.20 eV from the valence band's edge.", "In the search for starts this pair at -2 lay above its separated parts at every Fermi level, so there it isn't bound, and would last only while they can't move.", "In DD-r²SCAN the range of the hole's barrier includes an extension from a point at which two orbitals seem to mix, which tends to be too high."]}, "run_times": ["HSE06 relaxation and search for lower electronic states in our DFT code, 3 runs (160 atoms): 21 to 26 s each on one H100.", "HSE06 in our DFT code: both charges' relaxations, the points of both curves, and the searches for lower electronic states (160 atoms): 195 s on one H100.", "HSE06 relaxation of the perfect supercell, and band edges in the primitive cell, in our DFT code (160 atoms): 12 s on one H200.", "HSE06 electron–phonon couplings with the band edges in our DFT code (160 atoms): 126 s on one H100.", "DD-r²SCAN in our DFT code: both charges' relaxations, the points of both curves, and the searches for lower electronic states (160 atoms): 193 s on one H100.", "DD-r²SCAN relaxation of the perfect supercell, and band edges in the primitive cell, in our DFT code (160 atoms): 15 s on one H100.", "HISS in our DFT code: both charges' relaxations, the points of both curves, and the searches for lower electronic states (160 atoms): 345 s on one H100.", "HISS relaxation of the perfect supercell, and band edges in the primitive cell, in our DFT code (160 atoms): 33 s on one H200.", "r²SCAN in our DFT code: both charges' relaxations, the points of both curves, and the searches for lower electronic states (160 atoms): 840 s on 32 vCPUs (AMD EPYC 9755).", "r²SCAN relaxation of the perfect supercell, and band edges in the primitive cell, in our DFT code (160 atoms): 17 s on 32 vCPUs (AMD EPYC)."]}